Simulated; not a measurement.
{"formula": "Ca2LaAlN", "space_group": "P4/mmm", "property": "relaxed structure and formation energy", "method": {"name": "r²SCAN", "program": "dft", "known_error": "On compounds other than oxides and halides in our tests, it missed measured formation enthalpies by 0.06 eV per atom and volumes by 1.6% on average. Its competing phases and elements may have used any of our builds. Put on one zero, their energies agreed within 0.13 meV per atom in nine of ten, but about one magnetic run in fifty ended in another state."}, "notes": ["A learned potential took the relaxation's first steps, and DFT finished it. No distortion of lower symmetry was looked for, except any that an order of spins or orbitals brings, so the crystal may be unstable against one.", "The hull is built from a list of measured and predicted phases of these elements, in the same method. Most of those were relaxed by a learned potential and then loosely by DFT, which in a few left the potential's cell as it was.", "The states at the Fermi level are averaged over about 0.1 eV.", "The formation energy is relative to fcc Ca, double hcp La, fcc Al and N₂ molecules.", "Our list of phases has no other structure of this formula, so none was compared."], "caution": "Some of these results are doubtful; see the notes after them.", "values": {"formation_energy_eV_per_atom": -0.738, "energy_above_hull_meV_per_atom": 19, "cohesive_energy_eV_per_atom": 4.03, "band_gap_eV": 0.0, "states_at_fermi_level_per_eV_per_atom": 0.7, "unenhanced_sommerfeld_coefficient_mJ_per_K2_per_mol_of_atoms": 1.64, "density_g_per_cm3": 3.53, "volume_Å3_per_atom": 24.48, "magnetic_order": "ferromagnetic", "kind_of_order_is_decided_in_this_method": false, "net_moment_μB_per_formula_unit": 0.63, "dimensions_of_bonding": 3, "is_polar": false, "nearest_neighbours_Å": {"Ca–N": 2.46, "La–N": 2.52, "La–Al": 3.48}, "neighbours": {"Ca": "2 N at 2.46 Å (180° apart), 4 Ca at 3.48 Å, 4 La at 3.52 Å and 4 Al at 3.52 Å", "La": "2 N at 2.52 Å (180° apart), 4 Al at 3.48 Å and 8 Ca at 3.52 Å", "Al": "4 La at 3.48 Å and 8 Ca at 3.52 Å [cuboctahedron]", "N": "4 Ca at 2.46 Å and 2 La at 2.52 Å [NCa₄La₂ octahedron]"}, "lowest_mixture_of_other_formulas": [{"formula": "CaLa2AlN", "space_group": "P4/mmm", "share_of_atoms": 0.455, "formation_energy_eV_per_atom": -0.842, "structure_is_from": "Alexandria"}, {"formula": "Ca4Al2N", "space_group": "I4_1/amd", "share_of_atoms": 0.382, "formation_energy_eV_per_atom": -0.575, "structure_is_by_analogy": true}, {"formula": "Ca5LaN3", "space_group": "P1", "share_of_atoms": 0.164, "formation_energy_eV_per_atom": -0.946, "structure_is_from": "our own calculations"}], "energy_above_that_mixture_meV_per_atom": 19}, "structure": {"cell": {"a": 4.928, "c": 5.042}, "sites": [["Ca", "2e", 0, 0.5, 0.5], ["La", "1a", 0, 0, 0], ["Al", "1c", 0.5, 0.5, 0], ["N", "1b", 0, 0, 0.5]], "relaxed_in": "r²SCAN", "before_relaxation": {"source": "a calculated one from the Alexandria database", "space_group": "P4/mmm", "cell": {"a": 4.937, "c": 5.041}, "sites": [["Ca", "2e", 0, 0.5, 0.5], ["La", "1a", 0, 0, 0], ["Al", "1c", 0.5, 0.5, 0], ["N", "1b", 0, 0, 0.5]]}}, "notes_on_the_results": {"notes": ["The magnetic order is undecided, since the lowest states are too close to rank with confidence. DFT often gives a metal weak moments that the real one lacks, so this one's may not be real."]}, "run_times": {"relaxation_and_ground_state": ["The learned potential PET-MAD, first guess at the structure, which DFT may not use (5 atoms): 9 s on 4 vCPUs (AMD EPYC).", "r²SCAN single point, 13 runs: from 7 s (5 atoms, 256 k-points, light settings) to 27 s (5 atoms, 720 k-points, spin-polarised) on 4 vCPUs (AMD EPYC), summing to 3.0 min.", "r²SCAN single point (10 atoms, 360 k-points, spin-polarised): 14 s on 16 vCPUs (AMD EPYC).", "r²SCAN relaxation, 3 runs (5 atoms, 5 steps): from 15 s (320 k-points) to 24 s (686 k-points) on 4 vCPUs (AMD EPYC), summing to 55 s.", "r²SCAN relaxation, 2 runs (spin-polarised, 5 steps): 14 s (5 atoms, 720 k-points) and 15 s (10 atoms, 180 k-points) on 16 vCPUs (AMD EPYC).", "r²SCAN single point with band energies (5 atoms, 720 k-points, bands at 186 k-points, spin-polarised): 7 s on 16 vCPUs (AMD EPYC).", "Together these used 30 vCPU-minutes."]}}